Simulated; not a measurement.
{"formula": "Mn2Pd8In", "space_group": "C2/m", "property": "relaxed structure and formation energy", "method": {"name": "r²SCAN", "program": "dft", "known_error": "On magnetic metals in our tests, it missed measured formation enthalpies by 0.08 eV per atom and volumes by 2% on average. Its competing phases and elements may have used any of our builds. Put on one zero, their energies agreed within 0.13 meV per atom in nine of ten, but about one magnetic run in fifty ended in another state."}, "notes": ["A learned potential took the relaxation's first steps, and DFT finished it. No distortion of lower symmetry was looked for, except any that an order of spins or orbitals brings, so the crystal may be unstable against one.", "The hull is built from a list of measured and predicted phases of these elements, in the same method. Most of those were relaxed by a learned potential and then loosely by DFT, which in a few left the potential's cell as it was.", "In our tests the cohesive energies of 22 transition metals missed by 0.4 eV per atom on average, and a compound carries its elements' errors in proportion.", "The states at the Fermi level are averaged over about 0.1 eV.", "A label such as Pd1 counts that element's sites, in the structure's order.", "The formation energy is relative to antiferromagnetic δ-Mn (lower in r²SCAN than its usual form), fcc Pd (ferromagnetic in r²SCAN, unlike the real metal; the moments lower that metal by about 10 meV per Pd atom) and tetragonal In.", "Our list of phases has no other structure of this formula, so none was compared.", "r²SCAN can give a metal moments that are too large, or that the real one lacks, and can choose the wrong order."], "structure": {"cell": {"a": 14.06, "b": 4.012, "c": 6.185, "beta": 105.45}, "sites": [["Mn", "4i", 0.2753, 0, 0.3532], ["Pd", "4i", 0.0972, 0, 0.4627], ["Pd", "4i", 0.1818, 0, 0.9156], ["Pd", "4i", 0.356, 0, 0.8031], ["Pd", "4i", 0.4556, 0, 0.2744], ["In", "2a", 0, 0, 0]], "relaxed_in": "r²SCAN", "before_relaxation": {"source": "a calculated one from the Alexandria database", "space_group": "C2/m", "cell": {"a": 14.148, "b": 4.037, "c": 6.279, "beta": 106.12}, "sites": [["Mn", "4i", 0.2764, 0, 0.3496], ["Pd", "4i", 0.0984, 0, 0.4639], ["Pd", "4i", 0.1811, 0, 0.915], ["Pd", "4i", 0.3541, 0, 0.7988], ["Pd", "4i", 0.4558, 0, 0.2743], ["In", "2a", 0, 0, 0]]}}, "values": {"formation_energy_eV_per_atom": -0.423, "energy_above_hull_meV_per_atom": 16, "cohesive_energy_eV_per_atom": 4.21, "band_gap_eV": 0.0, "states_at_fermi_level_per_eV_per_atom": 0.3, "unenhanced_sommerfeld_coefficient_mJ_per_K2_per_mol_of_atoms": 0.72, "density_g_per_cm3": 10.63, "volume_Å3_per_atom": 15.29, "magnetic_order": "antiferromagnetic", "kind_of_order_is_decided_in_this_method": true, "net_moment_μB_per_formula_unit": 0.0, "dimensions_of_bonding": 3, "is_polar": false, "nearest_neighbours_Å": {"Mn–Pd": 2.68, "Pd–In": 2.74}, "neighbours": {"Mn": "10 Pd at 2.68 to 2.77 Å and 2 Mn at 2.92 Å [cuboctahedron]", "Pd1": "3 Mn (2 at 2.73 and 1 at 2.76 Å), 8 Pd at 2.74 to 2.89 Å and 1 In at 2.82 Å [cuboctahedron]", "Pd2": "3 Mn (1 at 2.68 and 2 at 2.77 Å), 8 Pd at 2.72 to 2.82 Å and 1 In at 2.74 Å [cuboctahedron]", "Pd3": "3 Mn (1 at 2.71 and 2 at 2.72 Å), 7 Pd at 2.72 to 2.88 Å and 2 In at 2.88 Å [cuboctahedron]", "Pd4": "1 Mn at 2.71 Å, 9 Pd at 2.74 to 2.88 Å and 2 In at 2.80 Å [cuboctahedron]", "In": "12 Pd at 2.74 to 2.88 Å [cuboctahedron]"}, "shortest_distances_of_other_pairs_Å": {"Mn–In": 3.91}, "lowest_mixture_of_other_formulas": [{"formula": "Pd3In", "space_group": "I4/mmm", "share_of_atoms": 0.364, "formation_energy_eV_per_atom": -0.503, "structure_is_from": "the Materials Project"}, {"formula": "MnPd3", "space_group": "I4/mmm", "share_of_atoms": 0.364, "formation_energy_eV_per_atom": -0.364, "structure_is_from": "the Materials Project"}, {"formula": "MnPd2", "space_group": "Pnma", "share_of_atoms": 0.273, "formation_energy_eV_per_atom": -0.454, "structure_is_from": "the Materials Project"}], "energy_above_that_mixture_meV_per_atom": 16}, "run_times": {"relaxation_and_ground_state": ["The learned potential PET-OMat, first guess at the structure, which DFT may not use (11 atoms): 13 s on 4 vCPUs (AMD EPYC).", "r²SCAN single point (11 atoms, 72 k-points, spin-polarised): 22 s on 4 vCPUs (AMD EPYC).", "r²SCAN single point, 17 runs (spin-polarised): from 10 s (11 atoms, 200 k-points, light settings) to 56 s (11 atoms, 576 k-points) on 16 vCPUs (AMD EPYC), summing to 5.4 min.", "r²SCAN relaxation, 2 runs (11 atoms, 243 k-points, spin-polarised, 5 steps): 22 to 35 s each on 16 vCPUs (AMD EPYC).", "r²SCAN single point with band energies (11 atoms, 576 k-points, bands at 398 k-points, spin-polarised): 88 s on 16 vCPUs (AMD EPYC).", "Together these used 2.1 vCPU-hours."]}}